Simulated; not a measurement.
{"formula": "Ag3NbTe4", "space_group": "P-43m", "property": "effective masses", "method": {"name": "r²SCAN+rVV10 without spin–orbit coupling or phonons, as the bare bands' conductivity masses, averaged over each edge's carriers at 300 K", "program": "The DFT code and BoltzTraP2 26.3.1", "known_error": "In our tests against HSE06 with spin–orbit coupling, r²SCAN's mean masses were 8% off for the electrons of 12 semiconductors and 13% off for the holes of nine, which were mostly too light."}, "notes": ["The distance to the next band is the least at one k-point, among the states within 0.1 eV of the edge.", "Spin–orbit coupling on its heavy atoms can change the masses markedly.", "Spin–orbit coupling splits a degenerate valence top, and in our tests on nine cubic crystals made the holes' density-of-states mass 1.8 times lighter.", "The remaining notes are on the crystal's structure and ground state.", "r²SCAN+rVV10 puts Cu's and Ag's filled d levels too high, so such a compound's gap is typically 0.6 to 1.1 eV too narrow, and can close."], "values": {"electron_mass_mₑ": 1.1, "electron_density_of_states_mass_mₑ": 2.4, "effective_density_of_conduction_states_at_300_K_per_cm3": 9.3e+19, "conduction_bottom_at": "X", "distance_to_the_next_conduction_band_eV": 0.28, "hole_mass_mₑ": 0.58, "hole_density_of_states_mass_mₑ": 1.4, "effective_density_of_valence_states_at_300_K_per_cm3": 4.1e+19, "valence_top_at": "R", "distance_to_the_next_valence_band_eV": 0.0}, "structure": {"cell": {"a": 6.336}, "sites": [["Ag", "3c", 0, 0.5, 0.5], ["Nb", "1b", 0.5, 0.5, 0.5], ["Te", "4e", 0.2533, 0.2533, 0.2533]], "relaxed_in": "r²SCAN+rVV10", "starting_structure": "a calculated one, made by putting other elements into a structure from the Materials Project or the Crystallography Open Database and relaxing it with the learned potential PET-OMat"}, "ground_state": {"method": "r²SCAN+rVV10", "program": "dft", "energy_above_hull_meV_per_atom": 9, "magnetic_order": "none"}, "notes_on_the_results": {"notes": ["Three bands meet at the valence top."]}, "run_times": {"this_property": ["r²SCAN+rVV10 single point with band energies, 2 runs (8 atoms, 54 k-points): 13 s (bands at 19 k-points) and 21 s (bands at 48 k-points) on 4 vCPUs (AMD EPYC).", "r²SCAN+rVV10 single point with band energies, 4 runs (8 atoms, 54 k-points): from 15 s (bands at 106 k-points) to 26 s (bands at 320 k-points) on 16 vCPUs (AMD EPYC), summing to 78 s.", "BoltzTraP2, band interpolation and Boltzmann transport (8 atoms, 6 bands, 311 irreducible k-points): 10 s on 4 vCPUs (AMD EPYC).", "Together these used 24 vCPU-minutes."]}}